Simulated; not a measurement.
{"formula": "Pb2GdSbO6", "space_group": "C2/m", "property": "magnetic ground state among collinear orders", "method": {"name": "r²SCAN", "program": "dft", "known_error": "On compounds whose moments are Gd's in our tests, it told rightly whether a magnet has a net moment or is an antiferromagnet in 74 of 88, and gave a net moment to 14 of the 68 antiferromagnets. Its competing phases and elements may have used any of our builds. Put on one zero, their energies agreed within 0.13 meV per atom in nine of ten, but about one magnetic run in fifty ended in another state."}, "notes": ["The moments are spins alone, and a site's is that within a sphere whose radius is about 0.4 of its atom's shortest bond.", "The values with spin–orbit coupling rest on a further run, with no atom moved and the spins started along c. All the others leave it out.", "The gap in r²SCAN is typically 20 to 30% too narrow, by our tests.", "With spin–orbit coupling a gap in r²SCAN is usually too narrow, so it needn't be nearer the real one than the gap without."], "caution": "Some of these results are doubtful; see the notes after them.", "values": {"magnetic_order": "ferromagnetic", "kind_of_order_is_decided_in_this_method": false, "net_moment_μB_per_formula_unit": 7.0, "magnetisation_T": 0.56, "site_moments_μB": {"Gd": 6.84}, "with_spin_orbit": {"sizes_of_spin_moments_μB": {"Gd": 6.81}, "net_spin_moment_μB_per_formula_unit": 6.97}, "without_it_on_the_same_k_points": {"sizes_of_spin_moments_μB": {"Gd": 6.84}, "net_spin_moment_μB_per_formula_unit": 7.0}, "list_of_orders": [{"order": "spins opposed in all of the Gd–Gd pairs at 5.82 Å, all at 5.98 Å and none at 6.02 Å", "energy_meV_per_magnetic_atom": -0.3}, {"order": "spins opposed in half of the Gd–Gd pairs at 5.82 Å, half at 5.98 Å and all at 6.02 Å", "energy_meV_per_magnetic_atom": -0.2}, {"order": "spins opposed in half of the Gd–Gd pairs at 5.82 Å, half at 5.98 Å and none at 6.02 Å", "energy_meV_per_magnetic_atom": -0.2}, {"order": "spins opposed in none of the Gd–Gd pairs at 5.82 Å, all at 5.98 Å and all at 6.02 Å", "energy_meV_per_magnetic_atom": -0.1}, {"order": "parallel spins", "energy_meV_per_magnetic_atom": 0}]}, "structure": {"cell": {"a": 10.056, "b": 5.879, "c": 6.018, "beta": 124.6}, "sites": [["Pb", "4i", 0.244, 0, 0.7166], ["Gd", "2a", 0, 0, 0], ["Sb", "2d", 0, 0.5, 0.5], ["O", "4i", 0.2699, 0, 0.194], ["O", "8j", 0.052, 0.2613, 0.3229]], "relaxed_in": "r²SCAN", "starting_structure": "a calculated one, made by putting other elements into a structure from the Materials Project or the Crystallography Open Database and relaxing it with the learned potential PET-OMat"}, "ground_state": {"method": "r²SCAN", "program": "dft", "energy_above_hull_meV_per_atom": 40}, "notes_on_the_results": {"notes": ["By their coarse meshes of k-points, the list's energies can be several meV off.", "The lowest orders that were compared lie within 1 meV per magnetic atom of each other, so in this method the crystal would order only below about 10 K, if at all, unless other pairs of spins couple more strongly.", "Another structure of this formula, one built by analogy with a form of Pb₂TmSbO₆, in space group C2/c, lies 12 meV per atom below the crystal.", "The magnetic order is undecided, since the lowest states are too close to rank with confidence. One of them has opposed spins and no net moment, and the values are for another.", "No state is clearly lower than this one, of those found from six collinear starts. The list's distances and energies, per Gd, are from rougher runs with fewer k-points, on the structure relaxed from parallel spins. With the full k-points, and relaxed only where that promised a gain, the best other state lies 0.3 meV per Gd lower. That is so slight that parallel spins are shown by convention. The list leaves out further states, from −0.1 up."]}}